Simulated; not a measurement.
{"formula": "V2Te", "space_group": "P4/nmm", "property": "vacancy", "of": {"defect": "Te vacancy", "charge": 0}, "method": {"name": "r²SCAN+rVV10 supercell, relaxed in a fixed cell", "program": "dft", "known_error": "In 25 pure metals the vacancy's energy was 0.3 eV from the measured one on average and up to 1.1 eV off; no alloy or metallic compound was checked, and of magnetic compounds only two oxides, whose O vacancies were 0.3 and 0.9 eV too high."}, "notes": ["It is in an antiferromagnetic supercell of 108 atoms that repeats every 9.7 Å.", "In the compound the chemical potential of Te is at most its element's, and wherever it is lower, the vacancy costs less by as much.", "The values leave out spin–orbit coupling.", "The remaining notes are on the crystal's structure and ground state.", "r²SCAN+rVV10 can give a metal moments that are too large, or that the real one lacks, and can choose the wrong order."], "caution": "The crystal's structure or ground state is in some doubt; see the notes after the results.", "values": {"formation_energy_with_its_atom_put_in_its_element_eV": 0.87, "the_same_with_no_atom_moved_eV": 1.4, "element_as": "trigonal Te (space group P3_121)", "change_of_net_moment_muB": 0.2}, "structure": {"origin_choice": 2, "cell": {"a": 3.237, "c": 10.495}, "sites": [["V", "2c", 0.25, 0.25, 0.0676], ["V", "2c", 0.25, 0.25, 0.8073], ["Te", "2c", 0.25, 0.25, 0.3388]], "relaxed_in": "r²SCAN+rVV10", "starting_structure": "a guess, made by putting other elements into a structure that a learned potential had relaxed, and scaling its cell"}, "ground_state": {"method": "r²SCAN+rVV10", "program": "dft", "energy_above_hull_meV_per_atom": 221, "magnetic_order": "antiferromagnetic", "kind_of_order_is_decided_in_this_method": false}, "notes_on_the_results": {"notes": ["Relaxing moves the nearest atoms: 5 V by 0.07 Å outwards; 4 Te by 0.22 Å inwards.", "A learned potential (PET-OMat) gave DFT its first guess, and found no other low minimum by pushing the atoms around this vacancy.", "The remaining notes are on the crystal's structure and ground state.", "The magnetic order is undecided, since the lowest states are too close to rank with confidence."]}, "run_times": {"this_property": ["The learned potential PET-OMat, relaxations of a supercell with a vacancy (107 atoms, 1 defect position): 54 s on 16 vCPUs (AMD EPYC).", "r²SCAN+rVV10 relaxation in a fixed cell, 2 runs (8 k-points, spin-polarised, 5 steps): 2.6 min (108 atoms) and 4.9 min (107 atoms) on 16 vCPUs (Intel Xeon).", "r²SCAN+rVV10 single point, 3 runs (spin-polarised): from 24 s (12 atoms, 648 k-points) to 12 min (107 atoms, 72 k-points) on 16 vCPUs (Intel Xeon), summing to 15 min.", "r²SCAN+rVV10 single point (12 atoms, 72 k-points, spin-polarised): 14 s on 4 vCPUs (Intel Xeon).", "Together these used 6.1 vCPU-hours.", "Its runs, timed or not, include those on the perfect crystal, but not any shared ones behind its element's energy."]}}